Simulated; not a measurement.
{"formula": "SrCu2SbAs", "space_group": "P4/nmm", "property": "optical response and colour of a metal", "method": {"name": "r²SCAN", "program": "dft", "known_error": "In our tests on 21 metals, its reflectance near 633 nm missed the measured one by 4 percentage points in the median, but by 19 to 28 in copper, TiN and AuAl₂, and in an earlier test by 38 in VN."}, "notes": ["The spectrum is that of independent particles, without local fields or spin–orbit coupling. The free electrons' damping isn't calculated, but taken as 0.1 eV. The transitions between bands are smeared by 0.1 eV, and their lifetimes, which would smooth peaks and dips, are left out.", "A reflectance is a flat surface's at normal incidence, and the colour is that of its mirror reflection in daylight. They and ε are means over polarisations. The film is free-standing and has that mean ε, and the sunlight is AM1.5G. The sphere is far smaller than the wavelength, and a value for a range is a mean over photon energy. The dip is the lowest clear local minimum from 390 to 750 nm, and its place is only rough.", "r²SCAN puts the filled d bands of Cu too high, so any transitions from them begin too low, in a true metal by some tenths of an eV.", "The lowest plasmon is taken as the first energy at which ε₁ rises through zero with an ε₂ under 2, or under 5 if that zero is sharp. The strongest peak of energy loss can lie far higher. Over 8 eV ε₁ often grazes zero, so the plasmon can be many eV wide, and another zero could have counted. Its energy hasn't been tested against measurement."], "structure": {"origin_choice": 2, "cell": {"a": 4.46, "c": 10.329}, "sites": [["Sr", "2c", 0.25, 0.25, 0.2615], ["Cu", "2a", 0.75, 0.25, 0], ["Cu", "2c", 0.25, 0.25, 0.609], ["Sb", "2c", 0.25, 0.25, 0.863], ["As", "2b", 0.75, 0.25, 0.5]], "relaxed_in": "r²SCAN", "starting_structure": "a calculated one from the Open Quantum Materials Database"}, "values": {"unscreened_plasma_energy_of_free_electrons_eV": 4.59, "least_unscreened_plasma_energy_over_polarisations_eV": 2.6, "polarisation_of_plasmon_and_onset": "across c", "lowest_plasmon_eV": 14.11, "interband_onset_eV": null, "reflectance_percent": {"450 nm": 39, "550 nm": 30, "633 nm": 33, "650 nm": 37}, "permittivity_at_633_nm": {"ε1": 3.2, "ε2": 4.1}, "dip_in_reflectance": {"wavelength_nm": 590, "reflectance_percent": 27}, "interband_ε2": {"0.5 eV": 48, "0.75 eV": 39, "1 eV": 15, "1.25 eV": 6.5, "1.5 eV": 5.6, "2 eV": 3.9, "3 eV": 14, "5 eV": 8.0}, "colour_CIELAB": {"L*": 62, "a*": 3, "b*": -11, "C*": 12}, "sunlight_absorbed_by_an_opaque_piece_percent": 47, "daylight_through_a_10_nm_film_percent": 50, "width_of_hyperbolic_range_eV": 0.18, "absorption_of_a_small_sphere_in_water_um2_per_um3": {"400 to 700 nm": 15, "700 to 1350 nm": 11}, "mean_interband_ε2_from_800_to_2500_nm": 22}, "ground_state": {"method": "r²SCAN", "program": "dft", "energy_above_hull_meV_per_atom": 12, "magnetic_order": "none"}, "notes_on_the_results": {"notes": ["The free electrons' plasma energy is 4.59 eV (5.3 across c and 2.6 along c). The plasmon is given for light polarised across c, where the crystal conducts best. That polarisation's ε₁ first rises through zero at 2.00 eV, but with an ε₂ of 4.2 that is too damped to count as a plasmon. With such a loss a zero counts only if its width is under a fifth of its energy, and this one's width is 0.44 eV. The lowest zero that is sharp, or has little loss, is the plasmon at 14.11 eV. By axis, the lowest plasmons are: none under 8 eV (a zero at 2.00 eV is too damped) across c and 1.38 eV (a zero at 0.44 eV is too damped) along c.", "Up to 8 eV, the mean ε₂ of the transitions between bands has local peaks of 54 at 0.6 eV and 14 at 3.2 eV. For light polarised across c, the ε₂ of the transitions between bands is already over 1 at 0.3 eV, the lowest energy that is looked at, so no onset is given. A clear window, in which it stays under 1 just above the plasmon, is looked for only where the plasmon lies under 5 eV.", "At 633 nm, by axis, ε is −0.80 + 4.3i across c and 11 + 3.8i along c. Depending on the polarisation, it reflects 34% across c and 31% along c, a contrast of 3 points.", "Between 0.5 and 5 eV, a small sphere of it in water absorbs with its most prominent peak at 1.86 eV, where its cross-section for each volume is 28 μm² per μm³ and ε is −2.6 + 4.8i for the polarisation that absorbs most. By 5 eV that cross-section has risen further, to 64. The sphere's plasmon needs ε₁ near −3.5 and a small ε₂.", "From 1.51 eV to 1.69 eV the crystal is hyperbolic: ε₁ is negative for one polarisation and positive for another, and in both larger in size than ε₂. The loss matters least at 1.53 eV, where ε is −9.1 + 7.6i across c and 3.3 + 2.8i along c. Its lower end is set by the positive ε₁, and just beyond it ε is 2.7 + 2.9i along c. Its upper end is set by the negative ε₁, and just beyond it ε is −5.8 + 5.8i across c."]}, "run_times": {"this_property": ["r²SCAN single point with independent-particle optics (10 atoms, 294 k-points, 147-point k-mesh for the optics, 149 bands, k·p interpolation between the k-points): 82 s on 4 vCPUs (AMD EPYC)."]}}